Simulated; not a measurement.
{"formula": "Cu2ReCl6", "space_group": "R-3", "property": "band gap", "method": {"name": "HSE06, without phonons or spin–orbit coupling", "program": "dft", "known_error": "In our one test on a magnet of a 4d or 5d metal HSE06's gap was about 2 eV wider than the measured one, and in 44 magnetic insulators of 3d metals it missed by 0.7 eV on average."}, "notes": ["Whether the gap is direct is judged in the zone of the magnetic cell, which is twice as large as the crystal's primitive cell and folds its bands.", "Spin–orbit coupling, which is left out, may change this gap.", "The remaining notes are on the crystal's structure and ground state.", "r²SCAN binds monovalent Cu in halides too weakly against divalent Cu and the metal, by 0.3 to 0.5 eV for each Cu atom in our tests against measurement. So it makes the real CuCl, CuBr and CuI unstable, and halides with less Cu too stable.", "The magnetic orders were compared without spin–orbit coupling, which is strong on Re, and can change which is lowest.", "r²SCAN+rVV10 can choose the wrong magnetic order, or give one to a crystal that really has none."], "caution": "The crystal's structure or ground state is in some doubt; see the notes after the results.", "values": {"band_gap_eV": 2.14, "gap_type": "indirect", "least_direct_gap_eV": 2.28, "band_gap_with_spin_orbit_eV": null}, "structure": {"cell": {"a": 6.192, "c": 17.182}, "sites": [["Cu", "6c", 0, 0, 0.2563], ["Re", "3a", 0, 0, 0], ["Cl", "18f", 0.0182, 0.3189, 0.0807]], "relaxed_in": "r²SCAN+rVV10", "starting_structure": "a guess, made by putting other elements into another crystal's structure, and relaxing or resizing it with learned potentials"}, "ground_state": {"method": "r²SCAN+rVV10", "program": "dft", "energy_above_hull_meV_per_atom": 26, "band_gap_eV": 0.98, "band_gap_with_spin_orbit_eV": 0.88, "magnetic_order": "antiferromagnetic"}, "notes_on_the_results": {"notes": ["HSE06 with spin–orbit coupling isn't set up here for magnets. The change that the coupling makes in r²SCAN+rVV10 would leave a gap of 2.04 eV, but what it does to this partly filled shell there needn't hold in HSE06.", "The remaining notes are on the crystal's structure and ground state.", "A non-collinear magnetic order, of which none was calculated, is likely to be lower.", "In its magnetic order, a distortion strains the crystal by up to 0.3% and shifts atoms by up to 0.02 Å, which is averaged out in the structure that is given."]}, "run_times": {"this_property": ["HSE06 single point with band energies (18 atoms, 18 k-points, bands at 7 k-points, spin-polarised): 76 s on 16 vCPUs (Intel Xeon)."]}}